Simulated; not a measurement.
{"material": "amorphous SiO₂/largely crystalline HfO₂ with an oxide layer of 75% Al and 25% Ga", "family": "dipole layers between amorphous silica and largely crystalline hafnia", "design": {"dopant": "Ga", "codopant": "Al", "share": 75}, "added_cations_1e14_per_cm2": {"Al": 5.44, "Ga": 1.81}, "method": "Learned potentials made this structure. NEP89 quenched the two films, and PET-MAD relaxed them, and then, with every mass set to 25 u, melted the middle of the stack at 5000 K, held it at 3200 K for 4.5 ps, cooled it to 1400 K in 9 ps and then to 100 K, and relaxed it. r²SCAN at 500 eV (PAW, Γ point, dipole correction) then relaxed it for up to 12 steps, towards 0.12 eV/Å. Atoms tagged 0 stayed where the potentials put them, and those tagged 2 moved as one body. The undoped stacks' and crystalline oxides' values were calculated beforehand in the DFT code, with the same PAW files. A threshold shift is the vacuum step of a blank, which is the same stack with a layer of HfO₂, less this stack's.", "check_against_measurements": "This method missed its check: for six elements, differences between mean shifts were 0.32 V off, where 0.25 was allowed and predicting no change gives 0.44. That supports a large change's direction, and not its size. The other quantities are unchecked. Measured with Al alone, in other stacks: +40 mV for each 10¹⁴/cm² (Suarez-Segovia et al., IEEE Electron Device Letters), and +0.12 V for 0.56 nm of its oxide (Zheng et al., IEEE Transactions on Electron Devices, 2022). No measured shift was compared for Ga.", "limits": "There is no silicon channel, gate metal or fixed charge, and the layer was put at the interface by hand. The potentials have no explicit long-range electrostatics. PET-MAD's energies favour large dipoles more than r²SCAN's do, so it probably exaggerates differences between layers. The slab's free faces can set its gap. The melt's height is fixed by an assumed volume for each oxide, which the added thickness mostly repeats.", "note": "This is one small glass. Its step scatters from glass to glass by 0.6 to 1.2 V, depending on the layer, so only the mean of many is a prediction. A state's shares are as the DFT code divides it among the atoms, and another division would give other shares.", "zero_of_the_shifts": "The blank only adds HfO₂ to HfO₂, which should shift nothing, yet its vacuum step lies 0.26 ± 0.05 V from that of the stack with no layer, for an unknown cause. So the zero of these shifts is unsure by about that much, and those from the blank were mostly more negative than the measured ones.", "threshold_shift_of_all_cells_V": {"mean": 0.193, "standard_error": 0.076, "cells": 128, "mean_from_the_stack_with_no_layer": 0.458}, "r2SCAN": {"vacuum_step_hafnia_less_silica_eV": 0.05, "slab_gap_eV": 3.359, "highest_filled_state_shares": {"O": 0.95, "Si": 0.0, "Hf": 0.05, "Al": 0.0, "Ga": 0.0}, "lowest_empty_state_shares": {"O": 0.53, "Si": 0.47, "Hf": 0.0, "Al": 0.0, "Ga": 0.0}, "threshold_shift_V": -0.934, "largest_force_left_eV_per_angstrom": 0.045, "dopants": {"Al": {"effective_coordination_number": 4.1, "oxygen_bond_angstrom": 1.784, "share_of_its_oxygens_on_Si": 0.37, "share_of_its_oxygens_on_Hf": 0.63}, "Ga": {"effective_coordination_number": 4.07, "oxygen_bond_angstrom": 1.89, "share_of_its_oxygens_on_Si": 0.14, "share_of_its_oxygens_on_Hf": 0.86}}, "Si_O_Si_bridges": 42, "oxygens_on_one_Si": 11, "O_O_bonds": 0}, "structure_from_the_learned_potentials": {"cell_angstrom": [10.5, 10.5, 28.0], "elements": "O Si O O O O Si O O O Si O O Si O O Si Si Si O O Si O O O Si Si O Si O O O Si O O Si Si O O Si O Si O Si O O O O Si Si O O Si O O Si O O Si O O O O O O O Si O O O Si O O O Hf O O O O O Hf O O Hf O O Hf O O O Hf O O O Hf O O O Hf O Hf O O O O O O O O O O O Hf O O Hf Hf Hf O O Hf O O Hf Hf Hf Hf Hf Hf Hf O O O Hf Hf Hf O O O O O O Hf O O O O Al O O O Al O Al O Ga O O Al Ga O Al Al O", "tags": "01001000101100110111010010110011010010011000100000010010000101110110111111221222111211221221211221211122211212222211212222212122211111112111121211111111111111111111", "positions_angstrom": [[7.891, 5.193, 6.142], [9.202, 2.196, 10.485], [6.822, 0.282, 7.871], [1.609, 0.13, 7.822], [2.204, 1.55, 9.938], [0.536, 1.276, 5.7], [8.693, 3.921, 6.806], [8.406, 7.182, 7.843], [3.291, 9.58, 11.287], [0.491, 7.145, 7.735], [8.619, 4.988, 9.794], [7.883, 1.675, 9.659], [2.058, 3.404, 5.192], [9.74, 7.282, 8.781], [9.828, 6.061, 9.827], [6.584, 8.435, 9.738], [4.563, 2.6, 8.08], [1.979, 9.913, 12.167], [1.878, 4.973, 11.525], [7.245, 5.81, 10.024], [5.439, 8.671, 7.575], [9.79, 8.921, 11.242], [3.94, 5.146, 5.053], [1.858, 6.798, 5.462], [2.261, 5.475, 9.814], [4.308, 0.776, 5.751], [6.169, 6.973, 10.33], [0.666, 9.78, 11.284], [6.03, 9.64, 8.725], [7.02, 7.79, 5.669], [5.706, 9.909, 12.223], [4.312, 1.532, 11.581], [7.302, 1.797, 8.137], [9.667, 8.628, 9.629], [4.41, 7.724, 5.307], [0.564, 7.515, 6.139], [6.001, 7.117, 13.493], [9.622, 7.086, 5.511], [4.414, 2.258, 5.003], [3.293, 2.448, 10.736], [8.533, 9.749, 11.729], [1.221, 1.483, 8.624], [6.127, 2.892, 8.178], [3.434, 6.524, 5.789], [9.325, 1.903, 14.979], [3.928, 3.719, 7.126], [5.436, 10.142, 5.394], [4.317, 1.161, 7.343], [8.194, 6.815, 6.262], [3.628, 3.622, 5.537], [8.135, 2.38, 6.853], [4.686, 7.726, 14.178], [0.884, 2.815, 6.121], [3.536, 6.479, 7.399], [10.285, 1.761, 9.306], [1.424, 10.497, 6.2], [8.848, 4.271, 8.366], [2.868, 0.084, 5.464], [5.616, 8.594, 5.958], [8.765, 3.766, 10.793], [0.703, 9.109, 5.881], [5.783, 7.014, 11.874], [2.881, 3.701, 11.646], [5.047, 10.496, 9.654], [10.112, 3.799, 6.032], [4.062, 3.141, 9.496], [3.455, 5.998, 8.929], [1.507, 2.741, 7.637], [2.174, 6.286, 12.367], [10.042, 7.602, 12.143], [4.64, 10.472, 11.225], [4.789, 6.42, 9.607], [4.968, 0.826, 17.219], [8.548, 8.78, 18.515], [10.151, 0.614, 21.468], [8.403, 9.998, 21.181], [10.033, 0.861, 19.416], [6.651, 9.676, 22.993], [8.402, 7.274, 20.989], [8.399, 2.025, 20.981], [8.957, 3.501, 19.095], [8.943, 2.17, 17.607], [4.543, 3.492, 17.736], [4.9, 8.529, 22.57], [0.216, 7.042, 17.474], [4.216, 2.528, 15.023], [1.4, 8.53, 22.573], [1.4, 4.752, 21.183], [6.722, 6.16, 19.086], [4.9, 9.999, 21.178], [8.4, 3.276, 22.567], [9.882, 5.535, 19.368], [8.401, 4.75, 21.181], [2.282, 8.531, 15.989], [8.683, 6.886, 18.29], [3.152, 1.983, 22.937], [3.155, 7.235, 22.946], [8.065, 6.882, 16.387], [6.65, 5.863, 21.472], [3.05, 5.997, 19.265], [8.559, 6.399, 14.627], [0.572, 3.479, 18.655], [4.898, 4.751, 21.182], [6.647, 7.235, 22.94], [6.65, 1.984, 22.935], [6.687, 5.775, 14.077], [6.757, 3.35, 19.037], [4.897, 7.276, 20.986], [4.207, 8.774, 18.171], [4.898, 2.025, 20.981], [10.147, 1.982, 22.94], [1.4, 10.0, 21.18], [3.15, 0.614, 21.466], [1.397, 7.278, 20.991], [7.28, 0.352, 14.19], [8.35, 0.204, 18.413], [8.402, 8.528, 22.572], [1.305, 5.453, 18.31], [3.149, 9.676, 22.993], [1.397, 2.027, 20.983], [4.899, 3.276, 22.567], [10.152, 9.675, 22.997], [10.148, 7.233, 22.949], [3.14, 10.121, 17.185], [10.15, 5.866, 21.475], [1.338, 1.524, 18.717], [1.399, 3.278, 22.569], [6.652, 0.613, 21.465], [3.149, 5.866, 21.474], [5.889, 1.274, 15.525], [2.322, 1.748, 16.887], [9.888, 9.515, 15.66], [6.665, 0.646, 19.361], [6.291, 4.584, 17.454], [4.726, 7.029, 18.752], [5.141, 1.95, 18.904], [6.65, 4.424, 22.995], [2.135, 4.792, 16.716], [7.51, 0.312, 16.595], [9.175, 4.414, 14.716], [6.792, 3.039, 15.998], [10.15, 4.423, 22.997], [10.312, 3.066, 13.478], [3.148, 4.424, 22.997], [9.682, 1.819, 11.971], [3.261, 1.032, 19.306], [5.054, 6.061, 17.096], [0.933, 7.254, 13.131], [3.785, 10.407, 15.038], [1.475, 2.85, 14.427], [1.358, 10.167, 17.947], [7.27, 9.69, 12.881], [0.472, 4.407, 12.034], [3.335, 8.712, 14.571], [2.058, 0.823, 12.885], [2.761, 1.534, 14.391], [0.114, 7.045, 14.678], [1.993, 8.724, 13.341], [8.75, 0.253, 15.294], [3.164, 3.344, 16.422], [8.434, 4.58, 17.425], [0.493, 8.205, 16.079], [8.628, 3.178, 16.066], [7.36, 8.087, 13.684]]}, "structure_after_r2SCAN": {"cell_angstrom": [10.5, 10.5, 28.0], "elements": "O Si O O O O Si O O O Si O O Si O O Si Si Si O O Si O O O Si Si O Si O O O Si O O Si Si O O Si O Si O Si O O O O Si Si O O Si O O Si O O Si O O O O O O O Si O O O Si O O O Hf O O O O O Hf O O Hf O O Hf O O O Hf O O O Hf O O O Hf O Hf O O O O O O O O O O O Hf O O Hf Hf Hf O O Hf O O Hf Hf Hf Hf Hf Hf Hf O O O Hf Hf Hf O O O O O O Hf O O O O Al O O O Al O Al O Ga O O Al Ga O Al Al O", "tags": "01001000101100110111010010110011010010011000100000010010000101110110111111221222111211221221211221211122211212222211212222212122211111112111121211111111111111111111", "positions_angstrom": [[7.891, 5.193, 6.142], [9.215, 2.199, 10.467], [6.822, 0.282, 7.871], [1.609, 0.13, 7.822], [2.185, 1.594, 9.95], [0.536, 1.276, 5.7], [8.693, 3.921, 6.806], [8.406, 7.182, 7.843], [3.281, 9.691, 11.277], [0.491, 7.145, 7.735], [8.604, 4.984, 9.791], [7.884, 1.678, 9.654], [2.058, 3.404, 5.192], [9.74, 7.282, 8.781], [9.796, 6.074, 9.836], [6.61, 8.449, 9.729], [4.563, 2.6, 8.08], [1.981, 10.026, 12.178], [1.917, 5.042, 11.466], [7.218, 5.796, 9.974], [5.439, 8.671, 7.575], [9.839, 8.977, 11.195], [3.94, 5.146, 5.053], [1.858, 6.798, 5.462], [2.264, 5.514, 9.784], [4.308, 0.776, 5.751], [6.189, 6.987, 10.323], [0.69, 9.866, 11.263], [6.03, 9.64, 8.725], [7.02, 7.79, 5.669], [5.734, 9.949, 12.179], [4.333, 1.587, 11.564], [7.302, 1.797, 8.137], [9.737, 8.65, 9.589], [4.41, 7.724, 5.307], [0.564, 7.515, 6.139], [6.087, 7.169, 13.49], [9.622, 7.086, 5.511], [4.414, 2.258, 5.003], [3.29, 2.492, 10.738], [8.55, 9.787, 11.62], [1.221, 1.483, 8.624], [6.127, 2.892, 8.178], [3.434, 6.524, 5.789], [9.476, 2.017, 14.834], [3.928, 3.719, 7.126], [5.436, 10.142, 5.394], [4.317, 1.161, 7.343], [8.194, 6.815, 6.262], [3.628, 3.622, 5.537], [8.135, 2.38, 6.853], [4.76, 7.784, 14.13], [0.884, 2.815, 6.121], [3.536, 6.479, 7.399], [10.266, 1.757, 9.255], [1.424, 10.497, 6.2], [8.848, 4.271, 8.366], [2.868, 0.084, 5.464], [5.616, 8.594, 5.958], [8.736, 3.76, 10.787], [0.703, 9.109, 5.881], [5.867, 7.014, 11.873], [2.913, 3.769, 11.622], [5.046, 10.511, 9.635], [10.112, 3.799, 6.032], [4.059, 3.151, 9.482], [3.474, 6.028, 8.925], [1.507, 2.741, 7.637], [2.232, 6.347, 12.314], [10.101, 7.669, 12.112], [4.652, 10.53, 11.211], [4.779, 6.49, 9.622], [5.161, 0.981, 17.037], [8.804, 8.965, 18.332], [10.372, 0.752, 21.278], [8.624, 10.135, 20.992], [10.255, 1.021, 19.239], [6.872, 9.813, 22.803], [8.623, 7.412, 20.8], [8.62, 2.162, 20.792], [9.155, 3.662, 18.926], [9.184, 2.314, 17.436], [4.759, 3.65, 17.547], [5.121, 8.666, 22.381], [0.397, 7.209, 17.374], [4.38, 2.666, 14.847], [1.62, 8.668, 22.384], [1.62, 4.889, 20.994], [6.93, 6.309, 18.926], [5.121, 10.136, 20.989], [8.621, 3.413, 22.378], [10.081, 5.67, 19.204], [8.622, 4.887, 20.992], [2.434, 8.634, 15.922], [8.875, 7.067, 18.204], [3.372, 2.12, 22.748], [3.376, 7.372, 22.756], [8.221, 7.024, 16.307], [6.871, 6.001, 21.283], [3.268, 6.135, 19.092], [8.691, 6.524, 14.554], [0.791, 3.646, 18.474], [5.119, 4.888, 20.993], [6.868, 7.373, 22.751], [6.87, 2.121, 22.746], [6.795, 5.854, 14.099], [6.972, 3.507, 18.856], [5.117, 7.413, 20.796], [4.417, 8.938, 18.045], [5.119, 2.162, 20.792], [10.368, 2.119, 22.751], [1.621, 10.137, 20.991], [3.371, 0.752, 21.277], [1.618, 7.415, 20.802], [7.415, 0.479, 14.032], [8.56, 0.379, 18.24], [8.623, 8.665, 22.382], [1.506, 5.62, 18.159], [3.37, 9.814, 22.804], [1.618, 2.164, 20.794], [5.12, 3.413, 22.378], [10.373, 9.812, 22.807], [10.368, 7.37, 22.76], [3.343, 10.265, 17.053], [10.371, 6.003, 21.286], [1.528, 1.698, 18.52], [1.619, 3.415, 22.38], [6.873, 0.75, 21.276], [3.37, 6.003, 21.285], [6.059, 1.455, 15.357], [2.514, 1.917, 16.625], [10.046, 9.652, 15.498], [6.868, 0.79, 19.173], [6.503, 4.757, 17.269], [4.929, 7.184, 18.587], [5.359, 2.102, 18.719], [6.87, 4.561, 22.806], [2.355, 4.989, 16.568], [7.687, 0.482, 16.442], [9.327, 4.54, 14.578], [6.988, 3.182, 15.837], [10.37, 4.56, 22.808], [10.437, 3.163, 13.373], [3.369, 4.561, 22.808], [9.769, 1.839, 11.919], [3.464, 1.19, 19.081], [5.26, 6.233, 16.932], [1.017, 7.332, 13.08], [3.897, 10.508, 14.906], [1.622, 3.074, 14.28], [1.531, 10.353, 17.743], [7.315, 9.755, 12.798], [0.484, 4.498, 11.887], [3.437, 8.809, 14.489], [2.037, 0.921, 12.929], [2.82, 1.664, 14.426], [0.23, 7.152, 14.634], [2.048, 8.806, 13.303], [8.894, 0.373, 15.132], [3.386, 3.555, 16.243], [8.641, 4.708, 17.251], [0.647, 8.362, 15.993], [8.817, 3.312, 15.927], [7.425, 8.173, 13.624]]}, "run_times": ["melt and quench of 2 cells with the learned potential PET-MAD, 64 runs (164 atoms): 2,020 to 6,448 s each on 4 vCPUs (AMD EPYC, Intel Xeon).", "r²SCAN relaxation, 128 runs (164 atoms): 102 to 666 s each on 16 vCPUs (AMD EPYC, Intel Xeon).", "HSE06 single point, 4 runs (164 atoms): 408 to 1,128 s each on 16 vCPUs (AMD EPYC, Intel Xeon)."]}